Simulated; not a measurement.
{"series": "A free film of polar orthorhombic (Pca2₁) HfO2 with (111) faces, 5 layers of cations thick, at its crystal's own lattice, with n × (H2O taken up) on each face of the cell", "what_changes": "the number n", "about": "These values are gathered from the members' own records, and the series may have further members that aren't given here. A pair of members is compared in the methods that have both. The methods disagree on it if two put it in opposite orders, each by more than any stated margin, and it's otherwise too close to tell if one is within that margin. Signs are counted likewise. A percentage is null where the mean size is within the margin. Agreement between methods doesn't show that they're right.", "quantities": [{"quantity": "the film's energy over the compound's usual crystal, against free H2O at 0 K, in meV per cation", "methods_and_checks": ["Single points, in VASP unless another code is named, on r²SCAN+rVV10 structures that the learned potential PET-MAD searched, at 0 K with static nuclei. One-shot HSE06 is HSE06's energy and levels on r²SCAN+rVV10's orbitals, without self-consistency. r²SCAN+rVV10's adsorption energies of water, with no vibrations, against 10 heats measured on oxides' powders: 39% off on average (our mark is 25%), and 10 are too large in size; the changes between them are 59% off (mark 50%), and 26 of 33 go the right way. This missed our marks. r²SCAN+rVV10's adsorption energies of water and ammonia, with no vibrations, against 6 from thermal desorption off single faces of TiO2 and MgO: 24% off on average (our mark is 25%), and 5 are too large in size; the changes between them are 40% off (mark 50%), and 6 of 6 go the right way. This met our marks. r²SCAN+rVV10's surface energies with water, against 7 measured on powders: 62% off on average (our mark is 25%), and 0 are too large in size; the changes between them are 92% off (mark 50%), and 13 of 17 go the right way. This missed our marks. A search with twice the effort, from another seed, found a lower form, by over 0.02 J/m², in 3 of 34 films with an ending or moved ions that keep their phase. The largest gain was 0.09 J/m², or 8% of their mean surface energy. The records give the forms so found, but a film with no such start may have missed as much."], "members": [{"member": "n = 1", "note": "Its faces have over 11 μC/cm² of uncancelled charge.", "r²SCAN+rVV10": 361.8, "r²SCAN": 319.6, "PBEsol": 296.7, "LDA": 311.1, "one-shot HSE06": 304.9}, {"member": "n = 2", "note": "Its faces have over 11 μC/cm² of uncancelled charge.", "r²SCAN+rVV10": 223.5, "r²SCAN": 194.7, "PBEsol": 181.0, "LDA": 160.2, "one-shot HSE06": 198.2}, {"member": "n = 3", "note": "Its faces have over 11 μC/cm² of uncancelled charge.", "r²SCAN+rVV10": 91.4, "r²SCAN": 80.5, "PBEsol": 65.3, "LDA": -1.2, "one-shot HSE06": 105.2}, {"member": "n = 4", "note": "Its faces have over 11 μC/cm² of uncancelled charge. Some of its molecules are on no cation, and its levels depend on how those are turned, so they aren't compared.", "r²SCAN+rVV10": 3.9, "r²SCAN": 6.9, "PBEsol": -12.8, "LDA": -114.7, "one-shot HSE06": 47.5}, {"member": "n = 5", "note": "Its faces have over 11 μC/cm² of uncancelled charge. Some of its molecules are on no cation, and its levels depend on how those are turned, so they aren't compared.", "r²SCAN+rVV10": -67.6, "r²SCAN": -52.2, "PBEsol": -78.3, "LDA": -213.2, "one-shot HSE06": 3.2}, {"member": "n = 6", "note": "Its faces have over 11 μC/cm² of uncancelled charge. Some of its molecules are on no cation, and its levels depend on how those are turned, so they aren't compared.", "r²SCAN+rVV10": -147.0, "r²SCAN": -118.8, "PBEsol": -152.7, "LDA": -322.1, "one-shot HSE06": -48.0}], "agreement": {"margin": 3.0, "all methods": {"on_each_member's_sign": {"agree": 3, "disagree": 2, "too_close_to_tell": 1}, "on_each_pair's_order": {"agree": 15, "disagree": 0}}, "r²SCAN against r²SCAN+rVV10": {"on_each_member's_sign": {"agree": 6, "disagree": 0}, "on_each_pair's_order": {"agree": 15, "disagree": 0}, "mean_difference": -5.88, "mean_absolute_difference_as_percent_of_the_mean_size": 14.4, "mean_absolute_difference_in_changes_between_members_as_percent_of_their_mean_size": 14.2}, "PBEsol against r²SCAN+rVV10": {"on_each_member's_sign": {"agree": 5, "disagree": 1}, "on_each_pair's_order": {"agree": 15, "disagree": 0}, "mean_difference": -27.8, "mean_absolute_difference_as_percent_of_the_mean_size": 18.6, "mean_absolute_difference_in_changes_between_members_as_percent_of_their_mean_size": 11.5}, "LDA against r²SCAN+rVV10": {"on_each_member's_sign": {"agree": 4, "disagree": 1, "too_close_to_tell": 1}, "on_each_pair's_order": {"agree": 15, "disagree": 0}, "mean_difference": -108.0, "mean_absolute_difference_as_percent_of_the_mean_size": 72.2, "mean_absolute_difference_in_changes_between_members_as_percent_of_their_mean_size": 25.5}, "one-shot HSE06 against r²SCAN+rVV10": {"on_each_member's_sign": {"agree": 5, "disagree": 1}, "on_each_pair's_order": {"agree": 15, "disagree": 0}, "mean_difference": 24.2, "mean_absolute_difference_as_percent_of_the_mean_size": 34.6, "mean_absolute_difference_in_changes_between_members_as_percent_of_their_mean_size": 31.3}}}, {"quantity": "the film's gap, in eV", "methods_and_checks": ["Single points, in VASP unless another code is named, on r²SCAN+rVV10 structures that the learned potential PET-MAD searched, at 0 K with static nuclei. One-shot HSE06 is HSE06's energy and levels on r²SCAN+rVV10's orbitals, without self-consistency. The crystals' ionisation energies in HSE06, one-shot or self-consistent, against 9 from photoemission on oxides and GaN: 7% off on average (our mark is 10%), and 3 are too large in size; the changes between them are 71% off (mark 50%), and 24 of 27 go the right way. This missed our marks. A search with twice the effort, from another seed, found a lower form, by over 0.02 J/m², in 3 of 34 films with an ending or moved ions that keep their phase. The largest gain was 0.09 J/m², or 8% of their mean surface energy. The records give the forms so found, but a film with no such start may have missed as much. With hydrogen on the faces, the levels depend on which of several nearly tied arrangements is lowest. In 33 of our first 94 watered films with several forms, those within 0.1 eV of each other differed by over 0.5 eV in the vacuum's step, and by up to 1.9 eV, or 30% of an ionisation energy. One-shot gaps are wider than self-consistent ones by 10% in TiO2, 32% in CeO2, and within 5% of them in our other compounds that had both."], "members": [{"member": "n = 1", "note": "Its faces have over 11 μC/cm² of uncancelled charge.", "r²SCAN+rVV10": 3.36, "one-shot HSE06": 4.6}, {"member": "n = 2", "note": "Its faces have over 11 μC/cm² of uncancelled charge.", "r²SCAN+rVV10": 3.59, "one-shot HSE06": 4.89}, {"member": "n = 3", "note": "Its faces have over 11 μC/cm² of uncancelled charge.", "r²SCAN+rVV10": 3.77, "one-shot HSE06": 4.76}, {"member": "n = 4", "note": "Its faces have over 11 μC/cm² of uncancelled charge. Some of its molecules are on no cation, and its levels depend on how those are turned, so they aren't compared."}, {"member": "n = 5", "note": "Its faces have over 11 μC/cm² of uncancelled charge. Some of its molecules are on no cation, and its levels depend on how those are turned, so they aren't compared."}, {"member": "n = 6", "note": "Its faces have over 11 μC/cm² of uncancelled charge. Some of its molecules are on no cation, and its levels depend on how those are turned, so they aren't compared."}], "agreement": {"margin": 0.05, "one-shot HSE06 against r²SCAN+rVV10": {"on_each_member's_sign": {"agree": 3, "disagree": 0}, "on_each_pair's_order": {"agree": 2, "disagree": 1}, "mean_difference": 1.18, "mean_absolute_difference_as_percent_of_the_mean_size": 32.9, "mean_absolute_difference_in_changes_between_members_as_percent_of_their_mean_size": 75.6}}}, {"quantity": "the energy of the change from the bare film, against free H2O at 0 K, in eV for each (H2O taken up)", "methods_and_checks": ["Single points, in VASP unless another code is named, on r²SCAN+rVV10 structures that the learned potential PET-MAD searched, at 0 K with static nuclei. One-shot HSE06 is HSE06's energy and levels on r²SCAN+rVV10's orbitals, without self-consistency. r²SCAN+rVV10's adsorption energies of water, with no vibrations, against 10 heats measured on oxides' powders: 39% off on average (our mark is 25%), and 10 are too large in size; the changes between them are 59% off (mark 50%), and 26 of 33 go the right way. This missed our marks. r²SCAN+rVV10's adsorption energies of water and ammonia, with no vibrations, against 6 from thermal desorption off single faces of TiO2 and MgO: 24% off on average (our mark is 25%), and 5 are too large in size; the changes between them are 40% off (mark 50%), and 6 of 6 go the right way. This met our marks. r²SCAN+rVV10's surface energies with water, against 7 measured on powders: 62% off on average (our mark is 25%), and 0 are too large in size; the changes between them are 92% off (mark 50%), and 13 of 17 go the right way. This missed our marks. A search with twice the effort, from another seed, found a lower form, by over 0.02 J/m², in 3 of 34 films with an ending or moved ions that keep their phase. The largest gain was 0.09 J/m², or 8% of their mean surface energy. The records give the forms so found, but a film with no such start may have missed as much."], "members": [{"member": "n = 1", "note": "Its faces have over 11 μC/cm² of uncancelled charge.", "r²SCAN+rVV10": -1.772, "r²SCAN": -1.631, "PBEsol": -1.62, "LDA": -2.053, "one-shot HSE06": -1.473}, {"member": "n = 2", "note": "Its faces have over 11 μC/cm² of uncancelled charge.", "r²SCAN+rVV10": -1.578, "r²SCAN": -1.44, "PBEsol": -1.388, "LDA": -1.781, "one-shot HSE06": -1.27}, {"member": "n = 3", "note": "Its faces have over 11 μC/cm² of uncancelled charge.", "r²SCAN+rVV10": -1.492, "r²SCAN": -1.341, "PBEsol": -1.311, "LDA": -1.725, "one-shot HSE06": -1.157}, {"member": "n = 4", "note": "Its faces have over 11 μC/cm² of uncancelled charge. Some of its molecules are on no cation, and its levels depend on how those are turned, so they aren't compared.", "r²SCAN+rVV10": -1.338, "r²SCAN": -1.189, "PBEsol": -1.179, "LDA": -1.578, "one-shot HSE06": -1.012}, {"member": "n = 5", "note": "Its faces have over 11 μC/cm² of uncancelled charge. Some of its molecules are on no cation, and its levels depend on how those are turned, so they aren't compared.", "r²SCAN+rVV10": -1.213, "r²SCAN": -1.07, "PBEsol": -1.074, "LDA": -1.459, "one-shot HSE06": -0.898}, {"member": "n = 6", "note": "Its faces have over 11 μC/cm² of uncancelled charge. Some of its molecules are on no cation, and its levels depend on how those are turned, so they aren't compared.", "r²SCAN+rVV10": -1.143, "r²SCAN": -1.002, "PBEsol": -1.019, "LDA": -1.398, "one-shot HSE06": -0.834}], "agreement": {"margin": 0.03, "all methods": {"on_each_member's_sign": {"agree": 6, "disagree": 0}, "on_each_pair's_order": {"agree": 15, "disagree": 0}}, "r²SCAN against r²SCAN+rVV10": {"on_each_member's_sign": {"agree": 6, "disagree": 0}, "on_each_pair's_order": {"agree": 15, "disagree": 0}, "mean_difference": 0.144, "mean_absolute_difference_as_percent_of_the_mean_size": 10.1, "mean_absolute_difference_in_changes_between_members_as_percent_of_their_mean_size": 2.1}, "PBEsol against r²SCAN+rVV10": {"on_each_member's_sign": {"agree": 6, "disagree": 0}, "on_each_pair's_order": {"agree": 15, "disagree": 0}, "mean_difference": 0.158, "mean_absolute_difference_as_percent_of_the_mean_size": 11.1, "mean_absolute_difference_in_changes_between_members_as_percent_of_their_mean_size": 10.5}, "LDA against r²SCAN+rVV10": {"on_each_member's_sign": {"agree": 6, "disagree": 0}, "on_each_pair's_order": {"agree": 15, "disagree": 0}, "mean_difference": -0.243, "mean_absolute_difference_as_percent_of_the_mean_size": 17.1, "mean_absolute_difference_in_changes_between_members_as_percent_of_their_mean_size": 10.5}, "one-shot HSE06 against r²SCAN+rVV10": {"on_each_member's_sign": {"agree": 6, "disagree": 0}, "on_each_pair's_order": {"agree": 15, "disagree": 0}, "mean_difference": 0.315, "mean_absolute_difference_as_percent_of_the_mean_size": 22.2, "mean_absolute_difference_in_changes_between_members_as_percent_of_their_mean_size": 5.5}}}, {"quantity": "the vacuum's level beside the polarisation's negative face, over that beside its positive one, in eV", "methods_and_checks": ["Single points, in VASP unless another code is named, on r²SCAN+rVV10 structures that the learned potential PET-MAD searched, at 0 K with static nuclei. One-shot HSE06 is HSE06's energy and levels on r²SCAN+rVV10's orbitals, without self-consistency. It hasn't been checked against measurements. A search with twice the effort, from another seed, found a lower form, by over 0.02 J/m², in 3 of 34 films with an ending or moved ions that keep their phase. The largest gain was 0.09 J/m², or 8% of their mean surface energy. The records give the forms so found, but a film with no such start may have missed as much. With hydrogen on the faces, the levels depend on which of several nearly tied arrangements is lowest. In 33 of our first 94 watered films with several forms, those within 0.1 eV of each other differed by over 0.5 eV in the vacuum's step, and by up to 1.9 eV, or 30% of an ionisation energy."], "members": [{"member": "n = 1", "note": "Its faces have over 11 μC/cm² of uncancelled charge.", "r²SCAN+rVV10": 2.06, "r²SCAN": 2.06, "PBEsol": 1.89, "LDA": 1.88}, {"member": "n = 2", "note": "Its faces have over 11 μC/cm² of uncancelled charge.", "r²SCAN+rVV10": 1.64, "r²SCAN": 1.65, "PBEsol": 1.47, "LDA": 1.46}, {"member": "n = 3", "note": "Its faces have over 11 μC/cm² of uncancelled charge.", "r²SCAN+rVV10": 2.1, "r²SCAN": 2.1, "PBEsol": 1.92, "LDA": 1.91}], "agreement": {"margin": 0.05, "all methods": {"on_each_member's_sign": {"agree": 3, "disagree": 0}, "on_each_pair's_order": {"agree": 2, "disagree": 0, "too_close_to_tell": 1}}, "r²SCAN against r²SCAN+rVV10": {"on_each_member's_sign": {"agree": 3, "disagree": 0}, "on_each_pair's_order": {"agree": 2, "disagree": 0, "too_close_to_tell": 1}, "mean_difference": 0.00333, "mean_absolute_difference_as_percent_of_the_mean_size": 0.2, "mean_absolute_difference_in_changes_between_members_as_percent_of_their_mean_size": 2.2}, "PBEsol against r²SCAN+rVV10": {"on_each_member's_sign": {"agree": 3, "disagree": 0}, "on_each_pair's_order": {"agree": 2, "disagree": 0, "too_close_to_tell": 1}, "mean_difference": -0.173, "mean_absolute_difference_as_percent_of_the_mean_size": 9.0, "mean_absolute_difference_in_changes_between_members_as_percent_of_their_mean_size": 2.2}, "LDA against r²SCAN+rVV10": {"on_each_member's_sign": {"agree": 3, "disagree": 0}, "on_each_pair's_order": {"agree": 2, "disagree": 0, "too_close_to_tell": 1}, "mean_difference": -0.183, "mean_absolute_difference_as_percent_of_the_mean_size": 9.5, "mean_absolute_difference_in_changes_between_members_as_percent_of_their_mean_size": 2.2}}}, {"quantity": "the polar shift in the film's middle, as a percentage of the crystal's", "methods_and_checks": ["Single points, in VASP unless another code is named, on r²SCAN+rVV10 structures that the learned potential PET-MAD searched, at 0 K with static nuclei. One-shot HSE06 is HSE06's energy and levels on r²SCAN+rVV10's orbitals, without self-consistency. It hasn't been checked against measurements. A search with twice the effort, from another seed, found a lower form, by over 0.02 J/m², in 3 of 34 films with an ending or moved ions that keep their phase. The largest gain was 0.09 J/m², or 8% of their mean surface energy. The records give the forms so found, but a film with no such start may have missed as much. With hydrogen on the faces, the levels depend on which of several nearly tied arrangements is lowest. In 33 of our first 94 watered films with several forms, those within 0.1 eV of each other differed by over 0.5 eV in the vacuum's step, and by up to 1.9 eV, or 30% of an ionisation energy."], "members": [{"member": "n = 1", "note": "Its faces have over 11 μC/cm² of uncancelled charge.", "r²SCAN+rVV10": 71.0}, {"member": "n = 2", "note": "Its faces have over 11 μC/cm² of uncancelled charge.", "r²SCAN+rVV10": 71.0}, {"member": "n = 3", "note": "Its faces have over 11 μC/cm² of uncancelled charge.", "r²SCAN+rVV10": 72.0}, {"member": "n = 4", "note": "Its faces have over 11 μC/cm² of uncancelled charge. Some of its molecules are on no cation, and its levels depend on how those are turned, so they aren't compared.", "r²SCAN+rVV10": 72.0}, {"member": "n = 5", "note": "Its faces have over 11 μC/cm² of uncancelled charge. Some of its molecules are on no cation, and its levels depend on how those are turned, so they aren't compared.", "r²SCAN+rVV10": 73.0}, {"member": "n = 6", "note": "Its faces have over 11 μC/cm² of uncancelled charge. Some of its molecules are on no cation, and its levels depend on how those are turned, so they aren't compared.", "r²SCAN+rVV10": 73.0}]}]}